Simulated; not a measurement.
{"formula": "Sm", "space_group": "R-3m", "property": "sound speeds, the Debye temperature, and rough estimates of the thermal conductivity", "method": {"name": "Christoffel's equation for sound, starting from the crystal as relaxed in revPBE", "program": "dft", "run_in": "revPBE", "by_quantity": ["Debye temperature, longitudinal speed of sound, transverse speed of sound: revPBE, from the elastic constants"], "in_general": "The elastic constants, from strained cells in the ground state's own method, give the speeds and the Debye temperature. Cahill's model gives the conductivity of a glass, and Slack's formula a rough one for the crystal, with no scattering calculated and the anharmonicity guessed from Poisson's ratio. In our test on 51 measured crystals, with r²SCAN's elastic constants, Slack's was typically off by a factor of 2.6, either way. The ground state's own program gives the stresses. Our own scripts fit the elastic constants to them, and apply the published formulas.", "caveats": ["Our PAW files hold the 4f electrons of Sm in the core, as those of a trivalent ion, so its 4f moments and levels are left out unless a method treats that shell by name."]}, "values": {"longitudinal_sound_speed_of_a_polycrystal_in_km/s": 2.99, "shear_sound_speed_of_a_polycrystal_in_km/s": 1.76, "Debye_mean_of_the_sound_speeds_in_km/s": 1.94, "highest_sound_speed_in_any_direction_in_km/s": 3.17, "lowest_sound_speed_in_any_direction_in_km/s": 1.57, "acoustic_impedance_of_a_polycrystal_in_MRayl": 21.3, "Debye_temperature_from_the_elastic_constants_in_K": 177, "least_lattice_thermal_conductivity_at_300_K_by_Cahill's_model_in_W/(m_K)": 0.33, "lattice_thermal_conductivity_at_300_K_by_Slack's_formula_in_W/(m_K)": null}, "structure": {"cell": {"a": 3.699, "c": 26.633}, "sites": [["Sm", "3a", 0, 0, 0], ["Sm", "6c", 0, 0, 0.2223]], "relaxed_in": "revPBE", "starting_structure": "a measured one from the Crystallography Open Database"}, "notes_on_the_results": {"notes": ["Sound, from the elastic constants by the DFT code's revPBE: in a polycrystal 2.99 km/s lengthwise and 1.76 in shear, from a bulk modulus of 34.5 GPa, a shear modulus of 22.0 GPa and a density of 7.12 g/cm³. Its acoustic impedance is 21.3 MRayl.", "The three waves' speeds in km/s are 3.04, 1.87 and 1.57 along a; 3.17, 1.66 and 1.66 along c. Over all directions they range from 1.57 to 3.17.", "Debye temperature: 177 K, from a mean speed of 1.94 km/s, which is over the single crystal's directions and weights the slowest waves most.", "Cahill's model gives 0.33 W/(m K) at 300 K for the conductivity that its lattice would have as a glass, which is roughly the least that it could have.", "In revPBE it is a metal, whose electrons carry and scatter heat, so Slack's estimate is left out."]}, "run_times": {"this_calculation": ["revPBE relaxation in a fixed cell for the elastic constants, 4 runs (3 atoms, 20×20×20 k-mesh): from 26 s (2 steps) to 39 s (3 steps) on 16 vCPUs, summing to 2.2 min."]}}